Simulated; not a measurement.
{"formula": "Rb2NpW3O12", "space_group": "R-3m", "property": "orbital make-up of the electronic states", "method": {"name": "r²SCAN+U (U = 1 eV on Np and 3 eV on W), with Löwdin's projections of the states", "program": "dft", "known_error": "We haven't tested it with a U on an f shell, and without a U another choice of orbitals often changes a share by 10 to 60% of itself, and typically moves a centre by 0.1 eV, or by 0.3 for an early metal's d and 0.7 for a metal's p."}, "notes": ["The DFT code projects the states on free atoms' orbitals, made orthogonal by Löwdin's method, and our own script averages over energy, so counts and shares are approximate.", "A shell's centre is the mean energy of the middle 80% of its filled states, over all its element's atoms, and its marks are the means around their 10% and 90% points. Its count includes its share of the bonds, so a formally empty shell has one too.", "What a shell has below the lowest energy that is counted, as in the 2s bands of N, O and F, is left out, so its count can be short.", "Energies are from the valence-band top, and states are counted down to −12 eV, or −17 for Rb 4p. A shell may have gaps between its marks, so its centre is a mean and needn't be a level. Weight in a distant band can pull a mark far out, and the centre too.", "The U lowers the filled states of the shell that it acts on and raises the empty ones, so these figures depend on its size.", "In reality the 5f states of Np are much changed by spin–orbit coupling and by correlation, which are left out, so their figures are only a rough guide.", "The shares of the highest filled and the lowest empty state are means over any states that are degenerate with them. Those within 0.3 eV can differ, since a flatter band nearby can outweigh that state.", "The rest of the states lies in shells that aren't named, such as most elements' outer s, or in no orbital, as between the atoms. Most metals' empty p shells aren't projected on, so their neighbours' counts and shares take in part of that weight.", "The d shell of Np is wide enough to take in part of the neighbours' states, so its weight in the filled states can be too high.", "These states are calculated without spin–orbit coupling, which would split Rb 4p and W 5d.", "The remaining notes are on the crystal's structure and ground state.", "The ground state's moments on neptunium are the spins alone, without the orbital moments that spin–orbit coupling brings. The real moments on neptunium, and their order, may be quite different, or they may vanish.", "With spin–orbit coupling a gap in r²SCAN+U is usually too narrow, so it needn't be nearer the real one than the gap without.", "r²SCAN+U can choose the wrong magnetic order, or give one to a crystal that really has none."], "caution": "The crystal's structure or ground state is in some doubt; see the notes after the results.", "values": {"filled_shells": {"Rb 4p": {"electrons_per_atom": 6.0, "centre_eV": -10.67, "lower_mark_eV": -10.7, "upper_mark_eV": -10.6}, "Np 6d": {"electrons_per_atom": 1.4, "centre_eV": -4.13, "lower_mark_eV": -6.1, "upper_mark_eV": -2.3}, "Np 5f": {"electrons_per_atom": 3.7, "centre_eV": -0.91, "lower_mark_eV": -3.4, "upper_mark_eV": -0.1}, "W 5d": {"electrons_per_atom": 2.9, "centre_eV": -5.58, "lower_mark_eV": -7.6, "upper_mark_eV": -3.6}, "O 2p": {"electrons_per_atom": 4.8, "centre_eV": -3.69, "lower_mark_eV": -6.4, "upper_mark_eV": -1.9}}, "shares_within_0.3_eV_of_the_valence_band_top_percent": {"Np 5f": 79, "O 2p": 17, "W 5d": 3, "the rest": 1}, "shares_within_0.3_eV_of_the_conduction_band_bottom_percent": {"W 5d": 63, "O 2p": 19, "Np 5f": 14, "the rest": 4}, "shares_of_the_highest_filled_state_percent": {"Np 5f": 76, "O 2p": 21, "W 5d": 1, "the rest": 2}, "shares_of_the_lowest_empty_state_percent": {"W 5d": 52, "Np 5f": 34, "O 2p": 11, "the rest": 3}}, "structure": {"cell": {"a": 7.365, "c": 18.758}, "sites": [["Rb", "6c", 0, 0, 0.372], ["Np", "3a", 0, 0, 0], ["W", "9d", 0.5, 0, 0.5], ["O", "18h", 0.1222, 0.8778, 0.1782], ["O", "18h", 0.1437, 0.8563, 0.9327]], "relaxed_in": "r²SCAN+U (U = 1 eV on Np and 3 eV on W)", "starting_structure": "a calculated one from the Alexandria database"}, "ground_state": {"method": "r²SCAN+U", "program": "dft", "energy_above_hull_meV_per_atom": 51, "magnetic_order": "antiferromagnetic"}, "notes_on_the_results": {"notes": ["The highest energy at which Rb 4p holds most of the states is −10.61 eV, and the next band begins 2.40 eV above that.", "The remaining notes are on the crystal's structure and ground state.", "An order of the f orbitals shifts atoms by up to 0.02 Å, which is averaged out in the structure that is given.", "The electrons with a U may settle in several states, and this is the lowest that a search found in this cell.", "The ground state's band edges weren't searched for again with spin–orbit coupling, so its gap with that may be too wide."]}, "run_times": {"this_property": ["r²SCAN+U single point with density of states (36 atoms, 48 k-points, 384-point k-mesh for the density of states, spin-polarised): 8.6 min on 16 vCPUs (Intel Xeon)."]}}